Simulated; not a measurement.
{"formula": "Zr2MoIr", "space_group": "Fm-3m", "property": "Bader charges", "method": {"name": "r²SCAN, with Bader's analysis of the density", "program": "our DFT code", "known_error": "In our tests on over 100 crystals, our DFT code's and VASP's mean charges of an element differed by 0.01 e in the median, and by about 0.3 e at most, in perchlorates, where our DFT code's match a calculation with all the electrons."}, "notes": ["A Bader charge is not an oxidation state: in a salt it's usually smaller, and in an alloy it also counts how the atoms share the space.", "Our own script averages the atoms' charges, and gives any maximum of the density on a bond between two like atoms of a non-metal or metalloid to those atoms.", "Electrons between the atoms, as in an electride, count as an atom's unless the density has a maximum there.", "The values leave out spin–orbit coupling."], "structure": {"cell": {"a": 6.591}, "sites": [["Zr", "8c", 0.25, 0.25, 0.25], ["Mo", "4a", 0, 0, 0], ["Ir", "4b", 0.5, 0.5, 0.5]], "relaxed_in": "r²SCAN", "starting_structure": "a calculated one from the Alexandria database"}, "values": {"mean_charges_e": {"Zr": 1.45, "Mo": -0.72, "Ir": -2.18}, "mean_basin_volumes_Å3": {"Zr": 13.3, "Mo": 20.0, "Ir": 25.0}}, "ground_state": {"method": "r²SCAN", "program": "our DFT code", "energy_above_hull_meV_per_atom": 32, "magnetic_order": "none"}, "run_times": {"this_property": ["Our DFT code, r²SCAN single point with Bader charges (4 atoms, 14×14×14 k-mesh): 10 s on 4 vCPUs (AMD EPYC)."]}}